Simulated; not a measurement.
{"formula": "Sc6NiSn2", "space_group": "P-62m", "property": "relaxed structure and formation energy", "method": {"name": "r²SCAN", "program": "dft", "known_error": "On magnetic metals in our tests, it missed measured formation enthalpies by 0.08 eV per atom and volumes by 2% on average. Its competing phases and elements may have used any of our builds. Put on one zero, their energies agreed within 0.13 meV per atom in nine of ten, but about one magnetic run in fifty ended in another state."}, "notes": ["A learned potential took the relaxation's first steps, and DFT finished it. No distortion of lower symmetry was looked for, except any that an order of spins or orbitals brings, so the crystal may be unstable against one.", "The values with spin–orbit coupling rest on a further run, with no atom moved and the spins started along c. All the others leave it out.", "The hull is built from a list of measured and predicted phases of these elements, in the same method. Most of those were relaxed by a learned potential and then loosely by DFT, which in a few left the potential's cell as it was.", "In our tests the cohesive energies of 22 transition metals missed by 0.4 eV per atom on average, and a compound carries its elements' errors in proportion.", "The states at the Fermi level are averaged over about 0.1 eV.", "A label such as Sc1 counts that element's sites, in the structure's order.", "The formation energy is relative to hcp Sc (ferromagnetic in r²SCAN, unlike the real metal; the moments lower that metal by about 40 meV per Sc atom), ferromagnetic fcc Ni and grey Sn.", "Our list of phases has no other structure of this formula, so none was compared.", "r²SCAN puts grey tin, the reference for Sn, about 0.1 eV per atom too far below white tin, the metal (against the real difference in Mehl et al., arXiv:2010.07168). So a metal's formation energy can be about 0.1 eV too high for each Sn atom, as our fit to measured intermetallics also finds, with a wide scatter. That changes its energy above the hull only where elemental Sn is a competing phase.", "r²SCAN can give a metal moments that are too large, or that the real one lacks, and can choose the wrong order."], "values": {"formation_energy_eV_per_atom": -0.551, "energy_above_hull_meV_per_atom": 15, "cohesive_energy_eV_per_atom": 4.48, "band_gap_eV": 0.0, "states_at_fermi_level_per_eV_per_atom": 0.66, "unenhanced_sommerfeld_coefficient_mJ_per_K2_per_mol_of_atoms": 1.56, "density_g_per_cm3": 4.74, "volume_Å3_per_atom": 22.03, "magnetic_order": "ferromagnetic", "kind_of_order_is_decided_in_this_method": true, "net_moment_μB_per_formula_unit": 3.85, "formation_energy_with_spin_orbit_eV_per_atom": -0.552, "band_gap_with_spin_orbit_eV": 0.0, "states_at_fermi_level_with_spin_orbit_per_eV_per_atom": 0.66, "dimensions_of_bonding": 3, "is_polar": false, "nearest_neighbours_Å": {"Sc–Ni": 2.61, "Sc–Sn": 3.04}, "neighbours": {"Sc1": "4 Sn at 3.04 Å, 1 Ni at 3.15 Å and 8 Sc (4 at 3.28, 2 at 3.44 and 2 at 3.60 Å)", "Sc2": "2 Ni at 2.61 Å (87° apart), 2 Sn at 3.11 Å and 10 Sc at 3.28 to 3.60 Å", "Ni": "9 Sc (6 at 2.61 and 3 at 3.15 Å)", "Sn": "9 Sc (6 at 3.04 and 3 at 3.11 Å) and 2 Sn at 3.60 Å"}, "shortest_distances_of_other_pairs_Å": {"Ni–Ni": 3.6}, "lowest_mixture_of_other_formulas": [{"formula": "Sc5Sn3", "space_group": "P6_3/mcm", "share_of_atoms": 0.4, "formation_energy_eV_per_atom": -0.753, "structure_is_from": "the Materials Project"}, {"formula": "Sc12Ni5Sn", "space_group": "Immm", "share_of_atoms": 0.4, "formation_energy_eV_per_atom": -0.408, "structure_is_from": "Alexandria"}, {"formula": "Sc3Sn", "space_group": "P6_3/mmc", "share_of_atoms": 0.2, "formation_energy_eV_per_atom": -0.509, "structure_is_from": "the Materials Project"}], "energy_above_that_mixture_meV_per_atom": 15}, "structure": {"cell": {"a": 7.977, "c": 3.597}, "sites": [["Sc", "3f", 0.3949, 0, 0], ["Sc", "3g", 0.7622, 0, 0.5], ["Ni", "1a", 0, 0, 0], ["Sn", "2d", "1/3", "2/3", 0.5]], "relaxed_in": "r²SCAN", "before_relaxation": {"source": "a calculated one from the Alexandria database", "space_group": "P-62m", "cell": {"a": 8.109, "c": 3.497}, "sites": [["Sc", "3f", 0.3873, 0, 0], ["Sc", "3g", 0.7595, 0, 0.5], ["Ni", "1a", 0, 0, 0], ["Sn", "2d", "1/3", "2/3", 0.5]]}}, "notes_on_the_results": {"notes": ["The relaxed crystal is itself among the listed phases, one from Alexandria."]}, "run_times": {"relaxation_and_ground_state": ["The learned potential PET-OMat, first guess at the structure, which DFT may not use (9 atoms): 8 s on 4 vCPUs (Intel Xeon).", "r²SCAN single point, 10 runs (9 atoms): from 13 s (275 k-points, light settings) to 1.7 min (275 k-points, spin-polarised, light settings) on 4 vCPUs (AMD EPYC), summing to 7.3 min.", "r²SCAN single point, 7 runs (18 atoms, spin-polarised): from 34 s (198 k-points, light settings) to 5.4 min (150 k-points, light settings) on 16 vCPUs (AMD EPYC), summing to 10 min.", "r²SCAN relaxation, 6 runs (spin-polarised, 5 steps): from 22 s (9 atoms, 275 k-points) to 1.9 min (18 atoms, 252 k-points) on 16 vCPUs (AMD EPYC), summing to 6.3 min.", "r²SCAN single point with band energies (9 atoms, 504 k-points, bands at 132 k-points, spin-polarised): 34 s on 16 vCPUs (AMD EPYC).", "r²SCAN single point with density of states (9 atoms, 128 k-points, 1,024-point k-mesh for the density of states, spin-polarised): 16 s on 16 vCPUs (AMD EPYC).", "r²SCAN+SOC single point with density of states (9 atoms, 128 k-points, 1,024-point k-mesh for the density of states): 47 s on 16 vCPUs (AMD EPYC).", "Together these used 5.3 vCPU-hours."]}}